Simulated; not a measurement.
{"formula": "Cs7Np3O6Cl12", "space_group": "I-43d", "property": "a calculation that gave no result", "of": {"calculation": "relaxation and ground state"}, "method": {"name": "r²SCAN+U (U = 1 eV on Np)", "program": "dft"}, "structure": {"left_out_as_possibly_compressed": true, "relaxed_in": null, "starting_structure": "a calculated one from the Materials Project"}, "notes_on_the_results": {"notes": ["It was stopped before it finished."]}, "run_times": {"relaxation_and_ground_state": ["The learned potential PET-OMat, first guess at the structure, which DFT may not use (56 atoms): 9 s on 4 vCPUs (AMD EPYC).", "r²SCAN+U single point, 8 runs (56 atoms): from 59 s (3×3×3 k-mesh, light settings) to 16 min (3×3×3 k-mesh, spin-polarised, light settings) on 16 vCPUs (AMD EPYC), summing to 42 min.", "r²SCAN+U search for the lowest filling of the orbitals (56 atoms, 2 k-points, spin-polarised, light settings): 39 min on 16 vCPUs (AMD EPYC).", "r²SCAN+U relaxation, 3 runs (56 atoms, spin-polarised): from 27 min (3×3×3 k-mesh, 4 steps) to 41 min (3×3×3 k-mesh, 8 steps) on 16 vCPUs (AMD EPYC), summing to 95 min.", "r²SCAN+U relaxation, with its SCF unconverged, 6 runs (56 atoms, 4×4×4 k-mesh, spin-polarised): from 36 min to 4.0 h (1 step) on 32 vCPUs (AMD EPYC), summing to 13 h.", "r²SCAN+U relaxation, out of memory, 3 runs (56 atoms, 4×4×4 k-mesh, spin-polarised): 12 to 34 s each on 32 vCPUs (AMD EPYC), summing to 62 s.", "Together these used 472 vCPU-hours."]}}